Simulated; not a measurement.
{"formula": "Cs2Hg2Te2S", "space_group": "C2/m", "property": "band gap", "method": {"name": "HSE06, without phonons or spin–orbit coupling, but for the values that name the coupling", "program": "dft", "known_error": "In our tests on 150 semiconductors to which it gave 1 to 4 eV, HSE06 missed the measured gap by 0.3 eV on average, and was up to about 1 eV too narrow in ionic ones."}, "notes": ["The change that spin–orbit coupling makes to the gap is from HSE06 made self-consistent with it.", "In our tests on 16 gaps under 4 eV, HSE06 with the coupling was 0.2 eV narrower than measured on average, and it can be 1 eV narrower in an ionic crystal.", "Coordinates of k are in the reciprocal axes of the conventional cell."], "values": {"band_gap_eV": 1.24, "gap_type": "indirect", "valence_top_at": "Γ", "conduction_bottom_at": "zone-boundary point k = (1, 0, 0)", "least_direct_gap_eV": 1.61, "least_direct_gap_at": "Γ", "band_gap_with_spin_orbit_eV": 1.09, "least_direct_gap_with_spin_orbit_eV": 1.45}, "structure": {"cell": {"a": 14.773, "b": 4.686, "c": 8.94, "beta": 122.93}, "sites": [["Cs", "4i", 0.4473, 0, 0.69], ["Hg", "4i", 0.1941, 0, 0.094], ["Te", "4i", 0.1847, 0, 0.739], ["S", "2a", 0, 0, 0]], "relaxed_in": "r²SCAN+rVV10", "starting_structure": "a calculated one from the Alexandria database"}, "ground_state": {"method": "r²SCAN+rVV10", "program": "dft", "energy_above_hull_meV_per_atom": 21, "band_gap_eV": 0.75, "band_gap_with_spin_orbit_eV": 0.66, "magnetic_order": "none"}, "run_times": {"this_property": ["HSE06 single point with band energies (7 atoms, 72 k-points, bands at 5 k-points): 39 s on 16 vCPUs (Intel Xeon).", "HSE06 single point (7 atoms, 24 k-points): 19 s on 16 vCPUs (Intel Xeon).", "HSE06+SOC single point (7 atoms, 24 k-points): 78 s on 16 vCPUs (Intel Xeon).", "Together these used 36 vCPU-minutes."]}}